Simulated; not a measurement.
{"formula": "Ag2CrO2(PO4)", "space_group": "C2/m", "property": "effective masses", "method": {"name": "r²SCAN+U without spin–orbit coupling or phonons, as the bare bands' conductivity masses, averaged over each edge's carriers at 300 K", "program": "The DFT code and BoltzTraP2 26.3.1"}, "notes": ["A carrier's mass is the harmonic mean over directions.", "The distance to the next band is the least at one k-point, among the states within 0.1 eV of the edge.", "A density-of-states mass is that of one band with both spins which would hold as many carriers.", "The moments are held in their order, which a real crystal may have lost at 300 K. Another order, even of nearly the same energy, can halve or double a heavy mass.", "Values are capped at 50 mₑ. A heavier mass is only rough, and the interpolation's noise can make it far too light.", "These masses can depend strongly on the U, and with the same U two codes differed by a quarter in one of our tests. Real carriers in such a crystal may hop as small polarons, which are left out.", "Coordinates of k are in the reciprocal axes of the conventional cell.", "The remaining notes are on the crystal's structure and ground state.", "r²SCAN+U can choose the wrong magnetic order, or give one to a crystal that really has none."], "caution": "Some of these results are doubtful; see the notes after them.", "structure": {"cell": {"a": 12.204, "b": 6.321, "c": 6.329, "beta": 91.32}, "sites": [["Ag", "8j", 0.1041, 0.2545, 0.1261], ["Cr", "4i", 0.1185, 0, 0.5791], ["P", "4i", 0.3458, 0, 0.3435], ["O", "4i", 0.0094, 0, 0.3038], ["O", "4i", 0.2123, 0, 0.7586], ["O", "4i", 0.2184, 0, 0.3237], ["O", "4i", 0.3937, 0, 0.1218], ["O", "8j", 0.116, 0.3044, 0.532]], "relaxed_in": "r²SCAN+U (U = 1 eV on Cr)", "starting_structure": "a calculated one from the Open Quantum Materials Database"}, "values": {"electron_mass_mₑ": 8.2, "electron_masses_by_direction_mₑ": {"along b": 3.0, "at 6° from [101]": 36, "at 20° from c": "over 50"}, "electron_density_of_states_mass_mₑ": 8.4, "effective_density_of_conduction_states_at_300_K_per_cm3": 6.1e+20, "conduction_bottom_at": "zone-boundary point k = (0.5, 0.5, 0)", "distance_to_the_next_conduction_band_of_its_spin_eV": 0.11, "distance_to_the_conduction_bottom_of_the_other_spin_eV": 1.06, "hole_mass_mₑ": 2.9, "hole_masses_by_direction_mₑ": {"along b": 1.7, "at 9° from the normal to the bc plane": 3.7, "at 9° from c": 5.1}, "hole_density_of_states_mass_mₑ": 1.7, "effective_density_of_valence_states_at_300_K_per_cm3": 5.6e+19, "valence_top_at": "Γ", "distance_to_the_next_valence_band_of_its_spin_eV": 0.32, "distance_to_the_valence_top_of_the_other_spin_eV": 0.43}, "ground_state": {"method": "r²SCAN+U", "program": "dft", "energy_above_hull_meV_per_atom": 61, "magnetic_order": "ferromagnetic", "kind_of_order_is_decided_in_this_method": false}, "notes_on_the_results": {"notes": ["Electrons, whose edge lies at the zone-boundary point k = (0.5, 0.5, 0): 2.99 mₑ along b, 35.6 at 6° from [101] and 290 at 20° from c, with a harmonic mean of 8.21. Their density-of-states mass, that of one band with both spins which would hold as many carriers as all their valleys do, is 8.35 mₑ. At the edge's own wavevector, the next band of its spin lies 0.28 eV higher. Among the states within 0.1 eV of the edge, that vertical distance falls to about 0.11 eV. The other spin's edge lies about 1.06 eV higher.", "The gap of these bands, 0.47 eV, is well under HSE06's, 1.76, but HSE06 can overstate the gaps of such compounds, so either may be the nearer.", "The real crystal may be a metal, without these band edges.", "The remaining notes are on the crystal's structure and ground state.", "The magnetic order is undecided, since the lowest states are too close to rank with confidence.", "The gap depends on the order: in r²SCAN+U and on the same k-points, another state, with opposed spins and no net moment, has a gap that is 0.25 eV wider.", "In our tests on oxides of tetravalent or pentavalent Cr, so narrow a gap in r²SCAN with a U was typically a quarter of HSE06's. So it may be several times too narrow, though the only one that we could set against measurement was too wide."], "on_the_method": {"known_error": "We have no test on magnets or on bands as narrow as its electrons', whose masses depend strongly on the functional and the U, and whose real carriers often hop as small polarons."}}, "run_times": {"this_property": ["r²SCAN+U single point with band energies, 5 runs (20 atoms, 180 k-points, spin-polarised): from 29 s (bands at 69 k-points) to 57 s (bands at 320 k-points) on 16 vCPUs (AMD EPYC), summing to 3.6 min.", "BoltzTraP2, band interpolation and Boltzmann transport (20 atoms, 6 bands, 359 irreducible k-points): 7 s on 4 vCPUs (AMD EPYC).", "Together these used 58 vCPU-minutes."]}}